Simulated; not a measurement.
{"formula": "C9H7N3O", "space_group": "C2/c", "property": "relaxed structure and formation energy", "method": {"name": "r²SCAN+rVV10", "program": "dft", "known_error": "On molecular and organic crystals with hydrogen in our tests, none with a Hubbard U, it put 14 formation energies 0.1 eV per atom below their measured enthalpies, and made volumes 5% too small, on average. Its competing phases and elements may have used any of our builds. Put on one zero, their energies agreed within 0.13 meV per atom in nine of ten, but about one magnetic run in fifty ended in another state."}, "notes": ["The hull is built from a list of measured and predicted phases of these elements, in the same method. Most of those were relaxed by a learned potential and then loosely by DFT, which in a few left the potential's cell as it was.", "The formation energy leaves out zero-point energy, which matters with so much hydrogen, and in our tests those of compounds rich in N–H bonds lay 0.06 to 0.19 eV per atom below their measured enthalpies.", "The cohesive energy is relative to free atoms, and not to free molecules.", "An organic compound can lie far above the hull and still keep, since its bonds change only over high barriers.", "The groups are judged by their atoms' distances, and leave out bonds to metals.", "A label such as C1 counts that element's sites, in the structure's order.", "The formation energy is relative to graphite, H₂ molecules, O₂ molecules and N₂ molecules.", "Our list of phases has no other structure of this formula, so none was compared.", "In a crystal of molecules, the gap in r²SCAN+rVV10 was typically 35 to 45% narrower than by G₀W₀ in our tests."], "values": {"formation_energy_eV_per_atom": -0.052, "energy_above_hull_meV_per_atom": 250, "cohesive_energy_eV_per_atom": 5.2, "band_gap_eV": 2.68, "gap_is_direct": false, "least_direct_gap_eV": 2.71, "density_g_per_cm3": 1.52, "volume_Å3_per_atom": 9.46, "magnetic_order": "none", "covalent_groups_of_non_metals_per_formula_unit": {"C9H7N3O": 1}, "dimensions_of_bonding": 0, "is_polar": false, "nearest_neighbours_Å": {"H–N": 1.04, "C–H": 1.08, "C–O": 1.24, "C–N": 1.3, "C–C": 1.38}, "neighbours": {"C1, C2, C5, C6 and C8": "1 H at 1.08 to 1.09 Å and 2 C at 1.38 to 1.40 Å (C–C–C 120°)", "C3": "1 O at 1.24 Å and 2 N at 1.36 and 1.38 Å", "C4": "1 H at 1.08 Å, 1 N at 1.30 Å and 1 C at 1.43 Å (N–C–C 121°)", "C7": "1 N at 1.32 Å and 2 C at 1.43 and 1.47 Å", "C9": "3 C (2 at 1.40 and 1 at 1.47 Å)", "H1": "1 N at 1.04 Å, facing 1 O at 1.74 Å (N–H···O 173°)", "H2, H3, H4, H5, H6 and H7": "1 C at 1.08 to 1.09 Å", "O": "1 C at 1.24 Å", "N1": "1 H at 1.04 Å, 1 N at 1.32 Å and 1 C at 1.38 Å (N–N–C 125°)", "N2": "1 C at 1.30 Å and 1 N at 1.32 Å (C–N–N 116°)", "N3": "2 C at 1.32 and 1.36 Å (118° apart)"}, "lowest_mixture_of_other_formulas": [{"formula": "C", "share_of_atoms": 0.4}, {"formula": "NH4CH2O2N", "space_group": "Ibam", "share_of_atoms": 0.275, "formation_energy_eV_per_atom": -0.731, "structure_is_from": "the Materials Project"}, {"formula": "NH3", "space_group": "P2_13", "share_of_atoms": 0.2, "formation_energy_eV_per_atom": -0.365, "structure_is_from": "the Materials Project"}, {"formula": "C3H6N6", "space_group": "P2_1/c", "share_of_atoms": 0.125, "formation_energy_eV_per_atom": -0.23}], "energy_above_that_mixture_meV_per_atom": 250}, "structure": {"cell": {"a": 20.515, "b": 6.821, "c": 12.095, "beta": 116.53}, "sites": [["C", "8f", 0.0818, 0.1162, 0.2051], ["C", "8f", 0.1027, 0.1541, 0.1124], ["C", "8f", 0.1068, 0.3919, 0.7851], ["C", "8f", 0.1377, 0.3557, 0.5918], ["C", "8f", 0.1344, 0.0791, 0.3252], ["C", "8f", 0.1758, 0.155, 0.1393], ["C", "8f", 0.1939, 0.3793, 0.7147], ["C", "8f", 0.2079, 0.081, 0.3532], ["C", "8f", 0.2291, 0.1186, 0.26], ["H", "8f", 0.0008, 0.3919, 0.6453], ["H", "8f", 0.0244, 0.117, 0.1827], ["H", "8f", 0.062, 0.1859, 0.0195], ["H", "8f", 0.1182, 0.0453, 0.3969], ["H", "8f", 0.1488, 0.3379, 0.5132], ["H", "8f", 0.1924, 0.1882, 0.0679], ["H", "8f", 0.2479, 0.0464, 0.4467], ["O", "8f", 0.0874, 0.3941, 0.8684], ["N", "8f", 0.0551, 0.3835, 0.6634], ["N", "8f", 0.0691, 0.361, 0.5674], ["N", "8f", 0.1782, 0.6021, 0.3085]], "relaxed_in": "r²SCAN+rVV10", "before_relaxation": {"source": "a measured one from the Crystallography Open Database", "space_group": "C2/c", "cell": {"a": 20.708, "b": 6.964, "c": 12.305, "beta": 117.01}, "sites": [["C", "8f", 0.0844, 0.1168, 0.2064], ["C", "8f", 0.1041, 0.1548, 0.1153], ["C", "8f", 0.1063, 0.3943, 0.7846], ["C", "8f", 0.1359, 0.3555, 0.5942], ["C", "8f", 0.1374, 0.0788, 0.3245], ["C", "8f", 0.1763, 0.1553, 0.1407], ["C", "8f", 0.193, 0.3795, 0.7165], ["C", "8f", 0.2101, 0.0812, 0.3507], ["C", "8f", 0.2305, 0.1185, 0.2592], ["H", "8f", 0.0015, 0.394, 0.6494], ["H", "8f", 0.0327, 0.119, 0.186], ["H", "8f", 0.0662, 0.179, 0.0316], ["H", "8f", 0.1215, 0.054, 0.3879], ["H", "8f", 0.1459, 0.341, 0.5246], ["H", "8f", 0.1923, 0.183, 0.0815], ["H", "8f", 0.248, 0.05, 0.4341], ["O", "8f", 0.0883, 0.4004, 0.8678], ["N", "8f", 0.0544, 0.3835, 0.6653], ["N", "8f", 0.0677, 0.3604, 0.569], ["N", "8f", 0.1782, 0.6011, 0.3087]]}}, "measured": ["Measured at 90 K: a = 20.708 Å, b = 6.964 Å, c = 12.305 Å and β = 117.01° (J. Chem. Soc., Perkin Trans. 1, 2002; COD 7204468). The relaxed volume is 4.2% smaller. In the measured cell, the relaxed fractional coordinates put every atom but H within 0.07 Å of its measured place, and every H within 0.18 Å. A measured place of H is often rough, above all where it was found with X-rays, which hardly see H and put it too near the atom that it is bonded to."], "notes_on_the_results": {"notes": ["DFT reaches this structure both by itself and after a learned potential has taken the relaxation's first steps. No distortion of lower symmetry was looked for, except any that an order of spins or orbitals brings, so the crystal may be unstable against one.", "The strongest bonds, judged by their lengths, form separate C₉H₇ON₃ groups, and the shortest contact between those is H–O at 1.74 Å. Between atoms other than H it is O–N at 2.77 Å.", "No moments survive from a start with parallel spins.", "The band gap is indirect, from a point near k = (0.67, 0, −0.44) to the zone-boundary point k = (1, 0, 0). At their nearest, the two edges' k-points lie 0.29 Å⁻¹ apart. The least direct gap lies at the zone-boundary point k = (1, 0, 0). Here k is in the reciprocal axes of the conventional cell."]}, "run_times": {"relaxation_and_ground_state": ["The learned potential PET-MAD, first guess at the structure, which DFT may not use (80 atoms): 23 s on 4 vCPUs (Intel Xeon).", "r²SCAN+rVV10 single point, 2 runs (80 atoms, spin-polarised): 19 s (16 k-points) and 21 s (12 k-points) on 16 vCPUs (Intel Xeon).", "r²SCAN+rVV10 relaxation, 4 runs (80 atoms): from 11 s (16 k-points, 2 steps) to 36 s (12 k-points, 15 steps) on 16 vCPUs (Intel Xeon), summing to 99 s.", "r²SCAN+rVV10 single point with band energies, 2 runs (80 atoms, 16 k-points): 28 s (bands at 16 k-points) and 40 s (bands at 51 k-points) on 16 vCPUs (Intel Xeon).", "Together these used 57 vCPU-minutes."]}}